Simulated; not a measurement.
{"formula": "Ca4CuAl3", "space_group": "Pmm2", "property": "relaxed structure and formation energy", "method": {"name": "r²SCAN", "program": "dft", "known_error": "On alloys and other crystals with few anions or none in our tests, it missed measured formation enthalpies by 0.05 eV per atom and volumes by 1.5% on average. Its competing phases and elements may have used any of our builds. Put on one zero, their energies agreed within 0.13 meV per atom in nine of ten, but about one magnetic run in fifty ended in another state."}, "notes": ["A learned potential took the relaxation's first steps, and DFT finished it. No distortion of lower symmetry was looked for, except any that an order of spins or orbitals brings, so the crystal may be unstable against one.", "The hull is built from a list of measured and predicted phases of these elements, in the same method. Most of those were relaxed by a learned potential and then loosely by DFT, which in a few left the potential's cell as it was.", "In our tests the cohesive energies of 22 transition metals missed by 0.4 eV per atom on average, and a compound carries its elements' errors in proportion.", "The states at the Fermi level are averaged over about 0.1 eV.", "A label such as Ca1 counts that element's sites, in the structure's order.", "The formation energy is relative to fcc Ca, fcc Cu and fcc Al.", "Our list of phases has no other structure of this formula, so none was compared."], "structure": {"cell": {"a": 4.216, "b": 4.448, "c": 11.553}, "sites": [["Ca", "1a", 0, 0, 0], ["Ca", "1b", 0, 0.5, 0.3012], ["Ca", "1c", 0.5, 0, 0.5117], ["Ca", "1d", 0.5, 0.5, 0.7961], ["Cu", "1a", 0, 0, 0.6976], ["Al", "1b", 0, 0.5, 0.5994], ["Al", "1c", 0.5, 0, 0.2169], ["Al", "1d", 0.5, 0.5, 0.0847]], "relaxed_in": "r²SCAN", "before_relaxation": {"source": "a calculated one from the Alexandria database", "space_group": "Pmm2", "cell": {"a": 4.188, "b": 4.46, "c": 11.593}, "sites": [["Ca", "1a", 0, 0, 0], ["Ca", "1b", 0, 0.5, 0.3025], ["Ca", "1c", 0.5, 0, 0.5105], ["Ca", "1d", 0.5, 0.5, 0.7977], ["Cu", "1a", 0, 0, 0.7018], ["Al", "1b", 0, 0.5, 0.5979], ["Al", "1c", 0.5, 0, 0.2166], ["Al", "1d", 0.5, 0.5, 0.086]]}}, "values": {"formation_energy_eV_per_atom": -0.203, "energy_above_hull_meV_per_atom": 65, "cohesive_energy_eV_per_atom": 3.08, "band_gap_eV": 0.0, "states_at_fermi_level_per_eV_per_atom": 0.57, "unenhanced_sommerfeld_coefficient_mJ_per_K2_per_mol_of_atoms": 1.34, "density_g_per_cm3": 2.34, "volume_Å3_per_atom": 27.08, "magnetic_order": "none", "dimensions_of_bonding": 3, "is_polar": true, "nearest_neighbours_Å": {"Cu–Al": 2.5, "Al–Al": 2.7, "Ca–Cu": 3.01, "Ca–Al": 3.1}, "neighbours": {"Ca1": "6 Al (4 at 3.22 and 2 at 3.27 Å), 1 Cu at 3.49 Å and 4 Ca at 3.86 Å", "Ca2": "7 Al (4 at 3.22, 2 at 3.27 and 1 at 3.44 Å) and 4 Ca at 3.91 Å", "Ca3": "2 Cu at 3.01 Å, 5 Al (4 at 3.23 and 1 at 3.41 Å) and 6 Ca (4 at 3.91 and 2 at 3.97 Å)", "Ca4": "3 Al (2 at 3.10 and 1 at 3.33 Å), 4 Cu at 3.27 Å and 6 Ca (4 at 3.86 and 2 at 3.97 Å)", "Cu": "2 Al at 2.50 Å (126° apart) and 7 Ca (2 at 3.01, 4 at 3.27 and 1 at 3.49 Å)", "Al1": "2 Cu at 2.50 Å (126° apart) and 7 Ca (2 at 3.10, 4 at 3.23 and 1 at 3.44 Å)", "Al2 and Al3": "2 Al at 2.70 Å (111° apart) and 7 Ca at 3.22 to 3.41 Å"}, "lowest_mixture_of_other_formulas": [{"formula": "Ca8Al3", "space_group": "P-1", "share_of_atoms": 0.519, "formation_energy_eV_per_atom": -0.185, "structure_is_from": "the Materials Project"}, {"formula": "CaCuAl2", "space_group": "Cmcm", "share_of_atoms": 0.456, "formation_energy_eV_per_atom": -0.362, "structure_is_by_analogy": true}, {"formula": "Ca3Cu4Al2", "space_group": "C2/m", "share_of_atoms": 0.025, "formation_energy_eV_per_atom": -0.261, "structure_is_from": "Alexandria"}], "energy_above_that_mixture_meV_per_atom": 65}, "notes_on_the_results": {"notes": ["No lower state came from starting with parallel or opposed spins."]}, "run_times": {"relaxation_and_ground_state": ["The learned potential PET-MAD, first guess at the structure, which DFT may not use (8 atoms): 15 s on 4 vCPUs (AMD EPYC).", "r²SCAN single point, 9 runs (8 atoms): from 12 s (168 k-points, light settings) to 37 s (50 k-points, spin-polarised) on 4 vCPUs (AMD EPYC), summing to 3.8 min.", "r²SCAN single point, 2 runs (16 atoms, spin-polarised, light settings): 32 s (84 k-points) and 35 s (72 k-points) on 16 vCPUs (AMD EPYC).", "r²SCAN relaxation, 2 runs (8 atoms): 15 s (196 k-points, 6 steps) and 19 s (384 k-points, 5 steps) on 16 vCPUs (AMD EPYC).", "r²SCAN single point with band energies (8 atoms, 200 k-points, bands at 186 k-points): 13 s on 16 vCPUs (AMD EPYC).", "Together these used 47 vCPU-minutes."]}}